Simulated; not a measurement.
{"formula": "TiSi2", "space_group": "Cmcm", "property": "dilute substitutional solute", "of": {"solute": "Zr"}, "method": {"name": "r²SCAN supercell, relaxed in a fixed cell and corrected for its strain", "program": "dft", "known_error": "In pure non-magnetic metals, plain r²SCAN missed 22 measured heats of solution by 0.13 eV on average and up to 0.5, 32 changes of volume by 0.6 Å³ and up to 3.8, with transition metals' the worst, and 18 bindings with a vacancy by 0.07 eV and up to 0.2, and all three heats at saturation were 0.3 to 0.7 eV too high; no compound was checked."}, "notes": ["One atom of Zr took the place of one of Ti or Si in a supercell of 54 atoms that repeats every 9.3 Å, and the atoms were relaxed in the fixed cell. Each of three unlike sites was calculated.", "No site between the atoms was calculated. Each relaxation kept its starting symmetry, so a lower form with less would have been missed. Zero-point motion and the entropy of vibrations are left out.", "An element's sites are numbered in the order in which the structure lists them."], "values": {"replaces": "Ti", "heat_of_solution_from_its_element_eV": -1.62, "chemical_potential_of_the_replaced_atom_for_that_heat_from_its_element_eV": -1.64, "heat_of_solution_at_saturation_eV": 0.36, "change_of_volume_Å3_per_solute_atom": 7.6}, "structure": {"cell": {"a": 3.526, "b": 13.509, "c": 3.567}, "sites": [["Ti", "4c", 0, 0.1032, 0.25], ["Si", "4c", 0, 0.4417, 0.25], ["Si", "4c", 0, 0.7503, 0.25]], "relaxed_in": "r²SCAN", "starting_structure": "a calculated one from the Materials Project"}, "ground_state": {"method": "r²SCAN", "program": "dft", "energy_above_hull_meV_per_atom": 0, "magnetic_order": "none"}, "notes_on_the_results": {"notes": ["Its heat of solution on Ti is −1.62 eV, counted from ω-Zr (space group P6/mmm, lower in r²SCAN than its usual form), so dissolving it gives off heat. That is for the growth of the host that favours the solute most, with a chemical potential, counted from the element at 0 K, of −1.64 eV for Ti, in equilibrium with elemental Si. It would be 0.87 eV on Si1 and 1.95 eV on Si2, in the growth that favours each. At saturation the heat on Ti is 0.36 eV, with chemical potentials, counted from the elements at 0 K, of −1.95 eV for Zr and −1.62 eV for Ti, in equilibrium with solid ZrSi₂ from the Materials Project. The higher that is, the less dissolves.", "Relaxing moves the nearest atoms: 10 Si by 0.06 Å outwards on average. By the cell's stress and the host's bulk modulus, each atom of Zr would swell the crystal by 7.6 Å³, or 53% of a mean atom's volume. For the fixed cell's strain, 0.02 eV has been taken off its energy there. The Zr has next to no moment."]}, "run_times": {"this_property": ["Choice of a supercell: 3 s on 16 vCPUs (AMD EPYC).", "r²SCAN single point, 9 runs: from 13 s (6 atoms, 1,800 k-points) to 2.0 min (54 atoms, 200 k-points) on 16 vCPUs, summing to 8.4 min.", "r²SCAN relaxation in a fixed cell, 6 runs (54 atoms, 3×3×3 k-mesh): from 23 s (4 steps) to 48 s (7 steps) on 16 vCPUs, summing to 3.7 min.", "Together these used 3.2 vCPU-hours.", "Its runs, timed or not, include those on the perfect crystal, but not any shared ones behind its elements' energies and its competing phases."]}}